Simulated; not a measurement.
{"formula": "Mg3Cd", "space_group": "P6_3/mmc", "property": "Seebeck coefficient against doping and temperature", "of": {"carriers": "electrons"}, "method": {"name": "Boltzmann equation at a constant relaxation time, on r²SCAN's bands with spin–orbit coupling", "program": "The DFT code and BoltzTraP2 26.3.1", "known_error": "In our tests on six undoped semimetals at 300 K, it had the wrong sign in four, and missed the measured coefficients by 9 to 177 μV/K. In later tests with the DFT code on ScAs and WSi₂, whose bands overlap by over 1 eV, it had the right signs, and missed their small coefficients by up to 7 μV/K. Our only test on a doped crystal whose bands overlap by over 0.1 eV in r²SCAN was Cu₃SbSe₄, which is really a semiconductor, and there it missed measured coefficients by up to 340 μV/K."}, "notes": ["Each mass is that of one parabolic band with as many electrons and the same conductivity or Seebeck coefficient. Those are of the electrons alone, and count the undoped crystal's own among them.", "The values without an axis are for grains of all orientations side by side.", "While one sign of carrier conducts, the coefficient depends on how the relaxation time changes with energy, and not on its length. The second set of values has scattering in proportion to the density of states, which in doped crystals missed measurements by more, nearly always falling short, and sometimes had the wrong sign. Among undoped semimetals it had the measured sign in CoSi, NbP, NbAs, TaAs and ScAs, but on r²SCAN's bands not in Fe₂VAl.", "Doping only moves the Fermi level in the static crystal's bands, which is crude at 10²¹ per cm³. Phonon drag and polarons are left out, and whether the crystal can be so doped or so heated isn't calculated."], "caution": "Some of these results are doubtful; see the notes after them.", "structure": {"cell": {"a": 6.295, "c": 4.978}, "sites": [["Mg", "6h", 0.8314, 0.6628, 0.25], ["Cd", "2c", "1/3", "2/3", 0.25]], "relaxed_in": "r²SCAN", "starting_structure": "a calculated one from the Materials Project"}, "values": {"seebeck_coefficient_microvolt_per_K": null}, "ground_state": {"method": "r²SCAN", "program": "dft", "energy_above_hull_meV_per_atom": 0, "magnetic_order": "none"}, "notes_on_the_results": {"notes": ["The interpolation misses further points by about 14 meV and puts a band edge 77 meV beyond every calculated level, which is more than our check allows. So the figures are only a guide, and aren't counted as this crystal's values.", "The undoped crystal's own electrons and holes change the coefficient by 10 μV/K or more up to 10²¹ per cm³ at 300 K, up to 10²¹ at 600 K and up to 10²¹ at 900 K, and the second set's often at heavier doping and lower temperature too. Those values, of which some even have their sign reversed, hang on the overlap, and on giving electrons and holes the same relaxation time. r²SCAN can close a real gap.", "The bands have an overlap of 2.01 eV, against an overlap of 2.03 eV without spin–orbit coupling. A narrow gap or an overlap can change much with the method, and these results with it.", "Within 0.3 eV of their bottom, the conduction bands have minima at a point near k = (0, 0, 0.47) (2 valleys). Here k is in the reciprocal axes of the conventional cell. Valleys with a barrier of under 15 meV between them count as one.", "BoltzTraP2 interpolated the bands from 676 k-points that symmetry leaves distinct, and misses further points in and around the overlap by about 14 meV.", "If the real crystal has a gap, even HSE06 may leave it too narrow or closed, since the structure was relaxed without one, which can move the bonds that set it.", "The undoped values hang on the overlap, and the coefficient above all on the assumption that electrons and holes have the same relaxation time. At 300 K the two sets disagree even in its sign, so the bands alone don't settle it.", "The highest power factor is sought among the dopings of 10¹⁷ to 10²¹ per cm³ that give the coefficient the carriers' own sign, and leave the Fermi level within 0.5 eV of the overlap. At 300 K it is still rising at one of those limits. At 600 and 900 K there is no such doping. At 300 K its coefficient is under 100 μV/K in size, so the carriers' own conduction of heat would leave a poor thermoelectric."]}, "run_times": {"this_property": ["r²SCAN+SOC single point with band energies, 4 runs (8 atoms, 441 k-points): from 13 s (bands at 35 k-points) to 46 s (bands at 256 k-points) on 16 vCPUs (AMD EPYC), summing to 1.9 min.", "BoltzTraP2, band interpolation and Boltzmann transport (8 atoms, 12 bands, 676 irreducible k-points): 35 s on 4 vCPUs (AMD EPYC).", "BoltzTraP2, band interpolation and search for valleys (8 atoms, 12 bands, 676 irreducible k-points): 29 s on 4 vCPUs (AMD EPYC).", "Together these used 35 vCPU-minutes."]}}